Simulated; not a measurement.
{"material": "Pmmn Ag₃Sn(001) on P6₃/mmc Ti₃Al(10-10)", "family": "joints between two conductors", "design": {"substrate": "Ti3Al", "film": "Ag3Sn", "fit": 1}, "method": "One abrupt interface between two stoichiometric slabs in vacuum, at 0 K, with the film strained to the substrate. Each crystal was relaxed beforehand in r²SCAN+rVV10 in VASP. The learned potential PET-MAD ranked its faces and endings, and with D3 chose the arrangement, and but for a ferromagnet set the film's thinning and inner displacements and each slab's far face, which DFT holds as they are. r²SCAN+rVV10 in our DFT code (PAW, 480 eV, dipole correction) relaxed up to 6 Å on each side of the interface, and the same atoms of each slab alone, for up to three pairs of endings. The values are those of the pair with the highest work of separation less what its two cuts cost in the potential.", "check_against_measurements": {"summary": "The works were compared with published values for 30 pairs. The 6 pairs of solid elements, whose values rest on estimated surface energies, were 0.27 J/m² off (root mean square), but the 24 of a metal on a carbide, nitride or boride, mostly measured as liquid drops and then raised by 28% (the median by which the solid metals' calculated surface energies exceed their liquids' measured surface tensions), were 1.3 J/m² too high on average, and their differences hardly beat predicting none (1.15 against 1.26 J/m²). The work functions of 41 faces, nearly all of elements, were 0.31 eV off, and 0.11 eV too low on average. Works between other compounds, and the distance, are unchecked. About a fifth of the library was added after this comparison: most of its magnets, ordered alloys and semimetals, every crystal of over 24 atoms, and those with Pr, Nd or a noble gas.", "properties": {"work of separation": {"bar": "missed, with an error in a change of 1.18 J/m², against a bar of 0.45 and 1.44 for predicting no change", "least_change_taken_as_resolved": "1.45 J/m²"}, "contact potential": {"bar": "missed, with an error in a change of 0.41 eV, against a bar of 0.30 and 0.82 for predicting no change", "least_change_taken_as_resolved": "0.45 eV"}}}, "known_limit": "Where a line on other endings gives only their values, their warnings weren't printed. Such an ending may have a field, charge in its bands, next to no gap or rearranged atoms, as about half of those in a test of junctions did.", "warnings": ["Nothing tests whether the two crystals would react, or whether this interface could be grown. Other faces, endings or oxygen contents can give very different values."], "substrate": {"formula": "Ti3Al", "space_group": "P6_3/mmc", "lattice_lengths_A": [5.74, 5.74, 4.624], "face": "(10-10)", "cells_in_the_ending": 1, "outer_planes_before_relaxing": "Ti₂, TiAl at 0.8 Å, TiAl at 2.5 Å", "bare_work_function_eV": 3.54}, "film": {"formula": "Ag3Sn", "space_group": "Pmmn", "lattice_lengths_A": [4.764, 6.022, 5.165], "face": "(001)", "cells_in_the_ending": 1, "outer_planes_before_relaxing": "AgSn, Ag₂ at 0.9 Å, Ag₂ at 2.6 Å", "bare_work_function_eV": 4.54}, "fit": "1 cell of Ag₃Sn(001) on 1 of Ti₃Al(10-10), with [100] along [0001], in 26.5 Å² and 48 atoms; the film is strained by −2.9% and −4.7% in the plane and +5.2% along its normal", "values": {"work_of_separation_J_per_m2": 3.21, "shortest_distance_across_A": 2.66, "contact_potential_eV": 1.0}, "standard_errors": {"work_of_separation_J_per_m2": 0.09, "contact_potential_eV": 0.34, "shortest_distance_across_A": 0.08}, "definitions": {"work_of_separation_J_per_m2": "The energy to part the interface into two relaxed slabs, with the film still strained.", "shortest_distance_across_A": "The shortest distance between an atom of the substrate and one of the film.", "contact_potential_eV": "The film's work function less the substrate's, on the bare faces that join.", "standard_errors": "Rough allowances for tied endings, a field in a slab or charge in r²SCAN's bands. They aren't statistical, and leave out the method's own error."}, "search": ["the learned potential PET-MAD, with D3's dispersion, relaxed 32 placings of 2 pairs of endings, and has a work of separation of 3.33 J/m² for this one", "Ti₃Al ends, before relaxing and in one cell of its face, in Ti₂, TiAl at 0.8 Å, TiAl at 2.5 Å", "Ag₃Sn ends, before relaxing and in one cell of its face, in AgSn, Ag₂ at 0.9 Å, Ag₂ at 2.6 Å"], "other_endings": ["in the same DFT with Ti₃Al ending in TiAl, Ti₂ at 0.8 Å, Ti₂ at 2.5 Å, which ranks 0.10 J/m² behind: contact potential +0.32 eV and work of separation 3.03 J/m²", "another pair of endings ties with the first, in this ranking or in the potential's alone, so its values could have come first"], "bonding": "shortest distance across 2.66 Å (Ag–Al, the film's atom first); contacts within 1.17 times their covalent radii and 0.7 Å of both atoms' shortest: Ag–Al 3.8 per nm² at 2.66 Å, Sn–Ti 11.3 per nm² at 2.79–2.94 Å, Ag–Ti 26.4 per nm² at 2.84–3.37 Å", "structure": {"cell_A": [[4.624, 0.0, 0.0], [0.0, 5.74, 0.0], [0.0, 0.0, 43.2]], "symbols": "Ti Ti Al Ti Ti Al Ti Ti Ti Ti Al Ti Ti Al Ti Ti Ti Ti Al Ti Ti Al Ti Ti Sn Ag Ag Ag Ag Ag Ag Sn Sn Ag Ag Ag Ag Ag Ag Sn Sn Ag Ag Ag Ag Ag Ag Sn", "substrate_atoms": 24, "positions_from_the_learned_potential_A": [[3.46, 1.37, 6.91], [3.46, 4.38, 6.9], [1.15, 2.87, 7.56], [1.15, 0.0, 7.69], [3.47, 2.87, 9.21], [3.46, 0.0, 9.3], [1.15, 1.41, 10.06], [1.15, 4.33, 10.06], [3.47, 4.34, 11.76], [3.47, 1.41, 11.76], [1.16, 0.0, 12.57], [1.16, 2.87, 12.61], [3.47, 5.74, 14.19], [3.47, 2.87, 14.23], [1.16, 4.28, 15.04], [1.16, 1.46, 15.04], [3.47, 1.48, 16.72], [3.47, 4.3, 16.69], [1.16, 2.88, 17.55], [1.16, 5.73, 17.66], [3.47, 2.95, 19.07], [3.47, 0.03, 19.14], [1.16, 1.48, 20.01], [1.16, 4.27, 20.05], [1.16, 4.93, 36.3], [1.16, 2.06, 36.07], [3.47, 3.52, 35.27], [3.47, 0.61, 35.27], [1.16, 3.51, 33.55], [1.16, 0.62, 33.55], [3.47, 4.93, 32.65], [3.47, 2.07, 32.5], [1.16, 4.93, 30.85], [1.16, 2.06, 30.74], [3.47, 3.51, 29.83], [3.47, 0.62, 29.83], [1.16, 3.49, 28.13], [1.16, 0.64, 28.13], [3.47, 4.93, 27.22], [3.47, 2.06, 27.1], [1.16, 4.95, 25.43], [1.16, 2.07, 25.34], [3.47, 3.55, 24.41], [3.47, 0.68, 24.37], [1.16, 3.38, 22.78], [1.16, 0.47, 22.73], [3.47, 4.97, 21.66], [3.47, 2.12, 21.73]], "relaxed_positions_A": [[3.46, 1.37, 6.91], [3.46, 4.38, 6.9], [1.15, 2.87, 7.56], [1.15, 0.0, 7.69], [3.47, 2.87, 9.21], [3.46, 0.0, 9.3], [1.15, 1.41, 10.06], [1.15, 4.33, 10.06], [3.47, 4.34, 11.76], [3.47, 1.41, 11.76], [1.16, 0.0, 12.57], [1.16, 2.87, 12.61], [3.47, 5.74, 14.19], [3.47, 2.87, 14.23], [1.16, 4.28, 15.04], [1.16, 1.46, 15.04], [3.47, 1.48, 16.74], [3.47, 4.3, 16.69], [1.16, 2.88, 17.56], [1.16, 5.72, 17.67], [3.47, 2.97, 19.06], [3.47, 0.04, 19.17], [1.16, 1.48, 20.03], [1.16, 4.26, 20.09], [1.16, 4.95, 36.33], [1.16, 2.07, 36.11], [3.47, 3.53, 35.3], [3.47, 0.62, 35.3], [1.16, 3.52, 33.58], [1.16, 0.63, 33.58], [3.47, 4.95, 32.68], [3.47, 2.08, 32.53], [1.16, 4.95, 30.88], [1.16, 2.08, 30.77], [3.47, 3.52, 29.86], [3.47, 0.64, 29.86], [1.16, 3.51, 28.16], [1.16, 0.65, 28.16], [3.47, 4.95, 27.25], [3.47, 2.08, 27.14], [1.16, 4.95, 25.45], [1.16, 2.06, 25.38], [3.47, 3.56, 24.44], [3.47, 0.68, 24.39], [1.16, 3.4, 22.8], [1.16, 0.49, 22.72], [3.47, 4.96, 21.7], [3.47, 2.11, 21.72]], "largest_force_eV_per_A": 0.01}, "run_times": ["structure search with the learned potential PET-MAD and D3 (48 atoms): 108 s on 16 vCPUs (AMD EPYC).", "r²SCAN+rVV10 relaxation of a slab in our DFT code, 5 runs (24 to 48 atoms): 31 to 209 s each on 16 vCPUs (AMD EPYC, Intel Xeon).", "r²SCAN+rVV10 single point of a slab in our DFT code, 5 runs (24 to 48 atoms): 27 to 144 s each on 16 vCPUs (AMD EPYC, Intel Xeon)."]}